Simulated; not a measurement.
{"material": "amorphous SiO₂/largely crystalline HfO₂ with an oxide layer of 75% Y and 25% Ti", "family": "dipole layers between amorphous silica and largely crystalline hafnia", "design": {"dopant": "Ti", "codopant": "Y", "share": 75}, "added_cations_1e14_per_cm2": {"Ti": 1.81, "Y": 5.44}, "method": "Learned potentials made this structure. NEP89 quenched the two films, and PET-MAD relaxed them, and then, with every mass set to 25 u, melted the middle of the stack at 5000 K, held it at 3200 K for 4.5 ps, cooled it to 1400 K in 9 ps and then to 100 K, and relaxed it. r²SCAN at 500 eV (PAW, Γ point, dipole correction) then relaxed it for up to 12 steps, towards 0.12 eV/Å. Atoms tagged 0 stayed where the potentials put them, and those tagged 2 moved as one body. The undoped stacks' and crystalline oxides' values were calculated beforehand in the DFT code, with the same PAW files. A threshold shift is the vacuum step of a blank, which is the same stack with a layer of HfO₂, less this stack's.", "check_against_measurements": "This method missed its check: for six elements, differences between mean shifts were 0.32 V off, where 0.25 was allowed and predicting no change gives 0.44. That supports a large change's direction, and not its size. The other quantities are unchecked. Measured with Ti alone, in other stacks: about +0.25 V for 1 nm of its oxide (Maeng et al., Applied Physics Letters 96, 082905, 2010). Measured with Y alone, in other stacks: −0.14 V for 0.1 nm of its oxide, and −0.22 V for 0.7 nm (Zheng et al., IEEE Transactions on Electron Devices, 2022).", "limits": "There is no silicon channel, gate metal or fixed charge, and the layer was put at the interface by hand. The potentials have no explicit long-range electrostatics. PET-MAD's energies favour large dipoles more than r²SCAN's do, so it probably exaggerates differences between layers. The slab's free faces can set its gap. The melt's height is fixed by an assumed volume for each oxide, which the added thickness mostly repeats.", "note": "This is one small glass. Its step scatters from glass to glass by 0.6 to 1.2 V, depending on the layer, so only the mean of many is a prediction. A state's shares are as the DFT code divides it among the atoms, and another division would give other shares.", "zero_of_the_shifts": "The blank only adds HfO₂ to HfO₂, which should shift nothing, yet its vacuum step lies 0.26 ± 0.05 V from that of the stack with no layer, for an unknown cause. So the zero of these shifts is unsure by about that much, and those from the blank were mostly more negative than the measured ones. This layer's mean shift is negative from the blank and positive from the stack with no layer, so the calculation doesn't show which way it moves a threshold.", "threshold_shift_of_all_cells_V": {"mean": -0.217, "standard_error": 0.07, "cells": 128, "mean_from_the_stack_with_no_layer": 0.047}, "r2SCAN": {"vacuum_step_hafnia_less_silica_eV": -1.951, "slab_gap_eV": 3.187, "highest_filled_state_shares": {"Si": 0.02, "O": 0.96, "Hf": 0.01, "Y": 0.01, "Ti": 0.0}, "lowest_empty_state_shares": {"Si": 0.01, "O": 0.22, "Hf": 0.01, "Y": 0.01, "Ti": 0.76}, "threshold_shift_V": 0.989, "largest_force_left_eV_per_angstrom": 0.112, "dopants": {"Ti": {"effective_coordination_number": 3.83, "oxygen_bond_angstrom": 1.855, "share_of_its_oxygens_on_Si": 0.25, "share_of_its_oxygens_on_Hf": 0.75}, "Y": {"effective_coordination_number": 5.25, "oxygen_bond_angstrom": 2.27, "share_of_its_oxygens_on_Si": 0.3, "share_of_its_oxygens_on_Hf": 0.73}}, "Si_O_Si_bridges": 42, "oxygens_on_one_Si": 12, "O_O_bonds": 0}, "structure_from_the_learned_potentials": {"cell_angstrom": [10.5, 10.5, 29.0], "elements": "Si O Si O O Si Si O Si O O O O Si O Si O O O O Si O Si O O Si Si Si O O O O Si O O Si O O O Si O O O Si O Si O O O O O O O Si Si O O O O O O O Si Si Si O Si O O Si O O Hf Hf Hf Hf Hf O O O Hf Hf O Hf Hf O O O O O O Hf O O O O O O Hf Hf O Hf O O O O O O Hf O O O Hf O Hf O Hf Hf O O O O O Hf O Hf O O O O O Hf Hf O Hf Hf O O O O O O O O Y O O Ti O O Y Y O O Y Ti O O Y O O O Y O O", "tags": "111100101001000000000101111000010101001010100010101100110001111111110011222122222111221121121212111112121112121222121121221212121221122121112122111111111111111111111", "positions_angstrom": [[7.046, 4.755, 9.018], [5.22, 1.292, 12.275], [1.81, 2.611, 15.925], [2.739, 4.019, 15.882], [0.617, 8.298, 5.73], [5.634, 7.336, 8.411], [5.319, 4.53, 11.305], [6.863, 6.361, 8.86], [1.151, 0.707, 11.854], [8.092, 10.269, 7.807], [0.619, 5.64, 5.866], [4.904, 7.993, 9.713], [3.835, 1.949, 5.24], [0.667, 4.243, 6.696], [4.625, 6.351, 7.585], [8.202, 0.136, 6.212], [4.425, 3.103, 7.481], [7.179, 9.641, 5.4], [0.771, 4.534, 8.294], [8.822, 2.155, 8.441], [4.677, 1.736, 8.32], [5.685, 4.192, 9.764], [8.435, 2.931, 7.074], [2.346, 8.714, 9.414], [4.414, 3.701, 12.278], [2.957, 6.237, 11.638], [3.951, 1.203, 11.277], [1.352, 7.004, 6.326], [7.817, 1.752, 6.089], [5.42, 7.312, 5.239], [9.778, 3.491, 6.374], [1.152, 0.307, 10.265], [3.579, 0.453, 5.883], [7.833, 2.626, 12.002], [2.006, 3.444, 6.263], [3.593, 8.706, 10.404], [9.753, 10.49, 5.732], [1.272, 7.04, 7.96], [3.041, 7.869, 11.722], [5.799, 8.831, 5.805], [4.011, 10.124, 10.921], [2.869, 7.014, 5.778], [2.534, 1.578, 11.994], [7.788, 0.97, 8.855], [6.238, 1.427, 8.644], [0.658, 9.84, 6.228], [8.247, 4.355, 10.004], [2.009, 0.063, 5.673], [10.131, 6.247, 9.932], [0.725, 9.852, 7.837], [8.183, 0.594, 10.376], [8.166, 0.423, 13.057], [3.978, 0.544, 7.461], [3.627, 3.347, 6.086], [9.729, 7.402, 11.043], [1.121, 10.033, 12.934], [5.976, 8.555, 7.398], [4.214, 4.76, 5.487], [7.401, 4.099, 7.597], [10.152, 8.725, 10.121], [8.132, 7.33, 11.513], [4.028, 1.914, 9.805], [8.197, 4.182, 11.608], [0.983, 5.914, 9.144], [8.72, 1.219, 11.786], [4.635, 6.038, 11.402], [0.901, 9.482, 9.4], [0.188, 7.255, 12.313], [4.566, 9.791, 5.322], [4.319, 6.324, 5.982], [10.275, 1.61, 11.904], [2.204, 5.776, 10.262], [6.848, 4.448, 22.23], [9.436, 2.695, 23.328], [4.185, 9.698, 23.321], [7.938, 2.748, 19.609], [9.438, 9.695, 23.326], [8.289, 0.949, 23.754], [5.439, 6.196, 21.745], [2.717, 6.197, 21.941], [1.602, 4.448, 22.232], [7.228, 3.785, 16.298], [6.704, 2.726, 18.065], [3.656, 9.707, 19.884], [9.435, 6.194, 23.328], [5.479, 4.451, 23.705], [7.826, 8.038, 20.086], [1.913, 4.164, 20.148], [0.229, 7.95, 23.694], [2.028, 1.258, 20.122], [4.44, 4.601, 19.415], [1.602, 7.949, 22.224], [2.736, 1.264, 15.808], [8.287, 4.448, 23.756], [7.288, 0.877, 20.194], [0.228, 4.444, 23.702], [0.093, 6.675, 15.076], [7.969, 10.078, 17.848], [8.878, 6.547, 16.164], [6.542, 1.43, 13.669], [2.673, 9.556, 18.205], [6.851, 7.943, 22.226], [8.065, 1.856, 16.119], [2.715, 2.7, 21.944], [4.949, 9.354, 16.821], [10.372, 9.494, 18.736], [2.867, 6.213, 18.024], [0.19, 2.69, 21.746], [3.778, 2.652, 19.947], [7.969, 6.194, 21.934], [1.963, 7.843, 20.083], [5.436, 2.706, 21.745], [6.852, 0.948, 22.226], [2.714, 9.699, 21.933], [8.62, 9.808, 19.711], [5.478, 0.95, 23.693], [5.706, 8.526, 14.965], [0.693, 2.738, 19.284], [8.289, 7.941, 23.754], [9.606, 3.972, 19.399], [7.964, 2.7, 21.94], [3.038, 7.952, 23.751], [6.108, 8.734, 12.905], [4.185, 2.7, 23.331], [9.997, 6.882, 17.911], [1.599, 0.948, 22.227], [9.57, 1.433, 19.097], [3.038, 0.946, 23.752], [5.211, 4.748, 16.513], [0.187, 9.699, 21.741], [5.479, 7.948, 23.697], [3.075, 9.852, 16.219], [1.073, 8.114, 18.119], [3.038, 4.451, 23.761], [4.187, 6.199, 23.33], [3.577, 6.392, 19.907], [5.438, 9.694, 21.738], [1.189, 9.01, 16.223], [4.632, 8.013, 19.748], [3.207, 2.866, 18.095], [0.194, 6.193, 21.747], [6.035, 0.097, 15.0], [0.229, 0.943, 23.7], [7.961, 9.695, 21.944], [8.565, 6.002, 19.498], [3.563, 8.595, 14.73], [0.8, 2.367, 17.268], [6.413, 7.143, 12.342], [6.111, 3.171, 14.648], [2.485, 5.7, 13.093], [0.22, 4.799, 13.961], [4.416, 4.645, 14.305], [7.119, 4.459, 20.222], [0.766, 2.83, 14.737], [6.245, 0.624, 17.263], [3.743, 4.572, 17.529], [9.496, 4.654, 12.306], [7.482, 7.854, 15.642], [1.424, 8.125, 13.832], [7.79, 5.403, 17.519], [5.685, 6.523, 13.973], [8.681, 4.749, 15.221], [9.702, 0.694, 16.953], [6.774, 4.946, 12.021], [4.639, 0.87, 19.412]]}, "structure_after_r2SCAN": {"cell_angstrom": [10.5, 10.5, 29.0], "elements": "Si O Si O O Si Si O Si O O O O Si O Si O O O O Si O Si O O Si Si Si O O O O Si O O Si O O O Si O O O Si O Si O O O O O O O Si Si O O O O O O O Si Si Si O Si O O Si O O Hf Hf Hf Hf Hf O O O Hf Hf O Hf Hf O O O O O O Hf O O O O O O Hf Hf O Hf O O O O O O Hf O O O Hf O Hf O Hf Hf O O O O O Hf O Hf O O O O O Hf Hf O Hf Hf O O O O O O O O Y O O Ti O O Y Y O O Y Ti O O Y O O O Y O O", "tags": "111100101001000000000101111000010101001010100010101100110001111111110011222122222111221121121212111112121112121222121121221212121221122121112122111111111111111111111", "positions_angstrom": [[7.061, 4.766, 8.993], [5.349, 1.405, 12.221], [1.956, 2.815, 15.571], [2.828, 4.253, 15.632], [0.617, 8.298, 5.73], [5.634, 7.336, 8.411], [5.342, 4.576, 11.224], [6.863, 6.361, 8.86], [1.23, 0.814, 11.78], [8.092, 10.269, 7.807], [0.619, 5.64, 5.866], [4.993, 8.04, 9.731], [3.835, 1.949, 5.24], [0.667, 4.243, 6.696], [4.625, 6.351, 7.585], [8.202, 0.136, 6.212], [4.425, 3.103, 7.481], [7.179, 9.641, 5.4], [0.771, 4.534, 8.294], [8.822, 2.155, 8.441], [4.677, 1.736, 8.32], [5.702, 4.189, 9.707], [8.435, 2.931, 7.074], [2.483, 8.794, 9.314], [4.414, 3.758, 12.178], [3.009, 6.312, 11.542], [4.045, 1.276, 11.278], [1.352, 7.004, 6.326], [7.817, 1.752, 6.089], [5.42, 7.312, 5.239], [9.778, 3.491, 6.374], [1.299, 0.366, 10.211], [3.579, 0.453, 5.883], [7.911, 2.677, 11.904], [2.006, 3.444, 6.263], [3.681, 8.799, 10.364], [9.753, 10.49, 5.732], [1.272, 7.04, 7.96], [3.075, 7.943, 11.641], [5.799, 8.831, 5.805], [4.119, 10.184, 10.939], [2.869, 7.014, 5.778], [2.629, 1.626, 11.998], [7.788, 0.97, 8.855], [6.238, 1.427, 8.644], [0.658, 9.84, 6.228], [8.291, 4.392, 9.937], [2.009, 0.063, 5.673], [10.146, 6.281, 9.9], [0.725, 9.852, 7.837], [8.214, 0.582, 10.362], [8.319, 0.52, 13.023], [3.978, 0.544, 7.461], [3.627, 3.347, 6.086], [9.832, 7.434, 11.022], [1.119, 10.15, 12.866], [5.976, 8.555, 7.398], [4.214, 4.76, 5.487], [7.401, 4.099, 7.597], [10.316, 8.765, 10.161], [8.239, 7.41, 11.468], [4.035, 1.95, 9.792], [8.234, 4.244, 11.534], [0.99, 5.914, 9.12], [8.818, 1.273, 11.708], [4.671, 6.09, 11.326], [1.018, 9.529, 9.378], [0.296, 7.218, 12.283], [4.566, 9.791, 5.322], [4.319, 6.324, 5.982], [10.358, 1.712, 11.745], [2.227, 5.799, 10.217], [7.02, 4.712, 21.897], [9.607, 2.959, 22.995], [4.356, 9.961, 22.988], [8.166, 2.999, 19.292], [9.609, 9.958, 22.993], [8.46, 1.212, 23.421], [5.61, 6.46, 21.412], [2.889, 6.461, 21.608], [1.773, 4.712, 21.899], [7.376, 4.015, 16.032], [6.898, 2.957, 17.783], [3.781, 10.009, 19.547], [9.606, 6.458, 22.995], [5.651, 4.714, 23.372], [7.978, 8.299, 19.778], [2.065, 4.416, 19.84], [0.4, 8.214, 23.361], [2.212, 1.483, 19.814], [4.567, 4.86, 19.109], [1.773, 8.212, 21.892], [2.973, 1.537, 15.495], [8.459, 4.712, 23.423], [7.466, 1.133, 19.856], [0.4, 4.707, 23.369], [0.321, 6.866, 14.997], [8.14, 10.309, 17.535], [9.032, 6.755, 15.941], [6.709, 1.617, 13.581], [2.784, 9.825, 17.898], [7.022, 8.207, 21.893], [8.189, 2.07, 15.778], [2.886, 2.964, 21.612], [5.07, 9.55, 16.652], [10.528, 9.713, 18.411], [2.996, 6.51, 17.706], [0.362, 2.954, 21.413], [3.931, 2.935, 19.643], [8.141, 6.458, 21.601], [2.11, 8.095, 19.764], [5.607, 2.97, 21.412], [7.023, 1.212, 21.894], [2.886, 9.962, 21.6], [8.802, 10.059, 19.39], [5.649, 1.213, 23.36], [5.85, 8.705, 14.809], [0.9, 2.965, 18.89], [8.46, 8.204, 23.421], [9.825, 4.21, 19.015], [8.135, 2.963, 21.607], [3.21, 8.215, 23.418], [6.205, 8.884, 12.739], [4.357, 2.963, 22.998], [10.138, 7.126, 17.681], [1.77, 1.211, 21.894], [9.779, 1.66, 18.774], [3.21, 1.21, 23.419], [5.311, 4.968, 16.297], [0.358, 9.963, 21.408], [5.65, 8.212, 23.364], [3.241, 10.113, 15.936], [1.228, 8.343, 17.786], [3.209, 4.715, 23.429], [4.358, 6.462, 22.997], [3.728, 6.68, 19.591], [5.609, 9.957, 21.405], [1.321, 9.32, 15.927], [4.754, 8.304, 19.446], [3.203, 3.141, 17.853], [0.365, 6.457, 21.414], [6.126, 0.272, 14.855], [0.4, 1.207, 23.367], [8.132, 9.959, 21.611], [8.747, 6.251, 19.217], [3.71, 8.759, 14.544], [0.922, 2.534, 16.876], [6.5, 7.286, 12.2], [6.22, 3.392, 14.453], [2.591, 5.817, 13.02], [0.375, 5.046, 13.732], [4.513, 4.831, 14.116], [7.316, 4.695, 19.903], [0.956, 3.021, 14.356], [6.376, 0.844, 17.076], [3.813, 4.837, 17.25], [9.519, 4.749, 12.214], [7.657, 8.075, 15.405], [1.569, 8.271, 13.724], [7.919, 5.643, 17.266], [5.817, 6.693, 13.837], [8.84, 4.974, 14.988], [9.845, 0.862, 16.57], [6.797, 4.996, 11.933], [4.794, 1.156, 19.061]]}, "run_times": ["melt and quench of 2 cells with the learned potential PET-MAD, 64 runs (165 atoms): 2,120 to 9,281 s each on 4 vCPUs (AMD EPYC, Intel Xeon).", "r²SCAN relaxation, 128 runs (165 atoms): 113 to 1,138 s each on 16 vCPUs (AMD EPYC, Intel Xeon).", "HSE06 single point, 4 runs (165 atoms): 720 to 931 s each on 16 vCPUs (Intel Xeon)."]}